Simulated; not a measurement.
{"formula": "C14H18Cl2CrN2", "space_group": "P-1", "property": "electric field gradients and quadrupole couplings", "method": {"name": "r²SCAN+rVV10", "program": "dft", "known_error": "In our tests on 74 crystals, none a known magnet or with a U, 83 quadrupole couplings lay typically 10% from the measured ones, but small ones can be far off, and in four salts with nearly degenerate d orbitals Fe's Mössbauer splittings were mostly 1.6 to 3 times too large."}, "notes": ["The gradients are for atoms at rest. Vzz is the tensor's principal value of largest size. A coupling is the size of eQVzz/h, for the isotope's tabulated quadrupole moment Q (Stone, IAEA, INDC(NDS)-0833, 2021). A site's number counts its element's sites in the structure's order.", "The gradients are those of the magnetic state, whose order, uneven filling of the orbitals or slight distortion can give a site a gradient or an asymmetry that the structure's symmetry forbids. Where it makes a site's atoms differ, the largest is given. An NQR line leaves out the hyperfine field of that order, which would split it.", "Our tests had no ²H, and no ¹⁴N in a molecule. Where water or a CH₃, NH₃ or NH₄ group turns, a measured coupling is an average, and can be far smaller.", "The remaining notes are on the crystal's structure and ground state.", "Without a U, the gap in r²SCAN+rVV10 of a compound with moments on an open d shell can be several times too narrow.", "r²SCAN+rVV10 can choose the wrong magnetic order, or give one to a crystal that really has none."], "caution": "Some of these results are doubtful; see the notes after them.", "values": {"sites": {"N": {"Vzz_1e21_V_per_m2": -5.84, "asymmetry": 0.12, "isotope": "14N", "quadrupole_coupling_size_MHz": 2.89, "highest_NQR_line_MHz": 2.25}, "H1": {"Vzz_1e21_V_per_m2": 2.73, "asymmetry": 0.03, "isotope": "2H", "quadrupole_coupling_size_MHz": 0.189, "highest_NQR_line_MHz": 0.143}, "H2": {"Vzz_1e21_V_per_m2": 2.75, "asymmetry": 0.03, "isotope": "2H", "quadrupole_coupling_size_MHz": 0.19, "highest_NQR_line_MHz": 0.144}, "H3": {"Vzz_1e21_V_per_m2": 2.77, "asymmetry": 0.03, "isotope": "2H", "quadrupole_coupling_size_MHz": 0.191, "highest_NQR_line_MHz": 0.145}, "H4": {"Vzz_1e21_V_per_m2": 2.85, "asymmetry": 0.05, "isotope": "2H", "quadrupole_coupling_size_MHz": 0.197, "highest_NQR_line_MHz": 0.15}, "H5": {"Vzz_1e21_V_per_m2": 2.71, "asymmetry": 0.03, "isotope": "2H", "quadrupole_coupling_size_MHz": 0.188, "highest_NQR_line_MHz": 0.142}, "H6": {"Vzz_1e21_V_per_m2": 2.79, "asymmetry": 0.06, "isotope": "2H", "quadrupole_coupling_size_MHz": 0.193, "highest_NQR_line_MHz": 0.148}, "H7": {"Vzz_1e21_V_per_m2": 2.73, "asymmetry": 0.02, "isotope": "2H", "quadrupole_coupling_size_MHz": 0.189, "highest_NQR_line_MHz": 0.142}, "H8": {"Vzz_1e21_V_per_m2": 2.86, "asymmetry": 0.06, "isotope": "2H", "quadrupole_coupling_size_MHz": 0.197, "highest_NQR_line_MHz": 0.151}, "H9": {"Vzz_1e21_V_per_m2": 2.72, "asymmetry": 0.04, "isotope": "2H", "quadrupole_coupling_size_MHz": 0.188, "highest_NQR_line_MHz": 0.143}, "Cr": {"Vzz_1e21_V_per_m2": 5.45, "asymmetry": 0.39, "isotope": "53Cr", "quadrupole_coupling_size_MHz": 19.8, "highest_NQR_line_MHz": 10.1}, "C1": {"Vzz_1e21_V_per_m2": 0.71, "asymmetry": 0.51}, "C2": {"Vzz_1e21_V_per_m2": 2.85, "asymmetry": 0.85}, "C3": {"Vzz_1e21_V_per_m2": 4.09, "asymmetry": 0.01}, "C4": {"Vzz_1e21_V_per_m2": 0.78, "asymmetry": 0.53}, "C5": {"Vzz_1e21_V_per_m2": 2.62, "asymmetry": 0.17}, "C6": {"Vzz_1e21_V_per_m2": 2.85, "asymmetry": 0.84}, "C7": {"Vzz_1e21_V_per_m2": 2.65, "asymmetry": 0.14}, "Cl": {"Vzz_1e21_V_per_m2": 8.59, "asymmetry": 0.4, "Vzz_axis": "towards a neighbouring Cr", "isotope": "35Cl", "quadrupole_coupling_size_MHz": 17.0, "highest_NQR_line_MHz": 8.71}}}, "structure": {"cell": {"a": 7.701, "b": 7.515, "c": 7.814, "alpha": 115.39, "beta": 112.55, "gamma": 94.75}, "sites": [["N", "2i", 0.2792, 0.1092, 0.2619], ["H", "2i", 0.0479, 0.2386, 0.4658], ["H", "2i", 0.0732, 0.3771, 0.337], ["H", "2i", 0.1944, 0.6558, 0.2709], ["H", "2i", 0.2049, 0.4954, 0.6189], ["H", "2i", 0.2584, 0.7111, 0.0026], ["H", "2i", 0.2748, 0.9638, 0.6206], ["H", "2i", 0.2944, 0.8691, 0.8966], ["H", "2i", 0.4621, 0.5081, 0.2276], ["H", "2i", 0.4925, 0.7895, 0.0222], ["Cr", "1a", 0, 0, 0], ["C", "2i", 0.152, 0.3505, 0.4697], ["C", "2i", 0.3191, 0.2713, 0.4517], ["C", "2i", 0.3427, 0.7217, 0.4025], ["C", "2i", 0.3643, 0.8381, 0.0278], ["C", "2i", 0.3861, 0.8918, 0.5964], ["C", "2i", 0.4224, 0.0254, 0.238], ["C", "2i", 0.4923, 0.6406, 0.3777], ["Cl", "2i", 0.1129, 0.2069, 0.8883]], "relaxed_in": "r²SCAN+rVV10", "starting_structure": "a measured one from the Crystallography Open Database"}, "ground_state": {"method": "r²SCAN+rVV10", "program": "dft", "energy_above_hull_meV_per_atom": 133, "magnetic_order": "ferromagnetic", "kind_of_order_is_decided_in_this_method": false}, "notes_on_the_results": {"notes": ["By Löwdin's projections, Cl's p orbital along the axis of Vzz holds 1.78 electrons, and the two across it 1.93 each on average. These counts move charge from anions to cations, so they compare only between sites with like neighbours, and to about 0.03 electron. In our tests an imbalance of under 0.2 electron followed the gradient poorly.", "Where the asymmetry is near 1, Vzz's sign and axis say little.", "The remaining notes are on the crystal's structure and ground state.", "Its volume ends 7% smaller than in the measured structure from which it began. The calculation leaves out thermal and zero-point expansion.", "The magnetic order is undecided, since the lowest states are too close to rank with confidence. The spins lie 7.5 Å or more apart and hardly couple, so they would be paramagnetic at all but the lowest temperatures.", "The gap depends on the order: in r²SCAN+rVV10 and on the same k-points, another state, with opposed spins and no net moment, has a gap that is 0.11 eV wider."]}, "run_times": {"this_property": ["r²SCAN+rVV10 single point with electric field gradients (37 atoms, 144 k-points, spin-polarised): 46 s on 16 vCPUs (AMD EPYC).", "r²SCAN+rVV10 single point (37 atoms, 144 k-points, spin-polarised): 49 s on 16 vCPUs (AMD EPYC).", "Together these used 25 vCPU-minutes."]}}